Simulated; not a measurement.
{"formula": "Fe2Ni2Pd2Pt", "space_group": "C2/m", "property": "band gap", "method": {"name": "HSE06, without phonons or spin–orbit coupling", "program": "dft", "known_error": "In our tests HSE06 closed several narrow gaps, of up to 0.3 eV, and an optical one of 0.75 eV. A zero can also be false where the real crystal has a lower symmetry."}, "notes": ["The remaining notes are on the crystal's structure and ground state.", "r²SCAN puts the magnetic metals Cr, Fe and Co too low in energy beside many of their compounds, so one that has been made can seem unstable, most of all where that element is among its competing phases.", "r²SCAN can give a metal moments that are too large, or that the real one lacks, and can choose the wrong order."], "values": {"band_gap_eV": 0.0}, "structure": {"cell": {"a": 8.225, "b": 3.81, "c": 5.947, "beta": 100.15}, "sites": [["Fe", "4i", 0.2904, 0, 0.8327], ["Ni", "4i", 0.1446, 0, 0.4357], ["Pd", "4i", 0.4189, 0, 0.283], ["Pt", "2a", 0, 0, 0]], "relaxed_in": "r²SCAN", "starting_structure": "a calculated one from the Alexandria database"}, "ground_state": {"method": "r²SCAN", "program": "dft", "energy_above_hull_meV_per_atom": 79, "band_gap_eV": 0.0, "band_gap_with_spin_orbit_eV": 0.0, "magnetic_order": "ferromagnetic"}, "notes_on_the_results": {"notes": ["Neither spin has a gap at the Fermi level in HSE06."]}, "run_times": {"this_property": ["HSE06 single point with band energies (7 atoms, 192 k-points, bands at 14 k-points, spin-polarised): 71 s on 16 vCPUs (AMD EPYC).", "HSE06 single point (7 atoms, 192 k-points, spin-polarised): 46 s on 16 vCPUs (AMD EPYC).", "Together these used 31 vCPU-minutes."]}}